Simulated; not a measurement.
{"formula": "BaLaAgS3", "space_group": "C2/m", "property": "refractive index and optical absorption", "method": {"name": "r²SCAN+rVV10 by independent particles, moved to HSE06's gap, without excitons, local fields, phonons or spin–orbit coupling", "program": "dft", "known_error": "In our tests on 54 crystals with direct gaps over 1.2 eV, it missed the refractive index measured below the gap by 3% on average, while Abbe numbers were about a quarter too high, and absorption near the edge was often only half the measured."}, "notes": ["r²SCAN+rVV10 misplaces the f levels of La, so the transitions from or to them are unreliable.", "The onsets share the error of HSE06's gap. In our tests on 80 compounds of Cu or Ag, HSE06 missed the measured gap by 0.35 eV on average, and was usually too narrow.", "Coordinates of k are in the reciprocal axes of the conventional cell.", "The remaining notes are on the crystal's structure and ground state.", "r²SCAN+rVV10 puts Cu's and Ag's filled d levels too high, so such a compound's gap is typically 0.6 to 1.1 eV too narrow, and can close."], "caution": "Some of these results are doubtful; see the notes after them.", "structure": {"cell": {"a": 18.021, "b": 4.197, "c": 8.59, "beta": 103.97}, "sites": [["Ag", "4i", 0.0199, 0, 0.7086], ["Ba", "4i", 0.3678, 0, 0.9305], ["La", "4i", 0.3367, 0, 0.4135], ["S", "2a", 0, 0, 0], ["S", "2d", 0, 0.5, 0.5], ["S", "4i", 0.1717, 0, 0.3603], ["S", "4i", 0.1756, 0, 0.8189]], "relaxed_in": "r²SCAN+rVV10", "starting_structure": "a calculated one from the Open Quantum Materials Database"}, "values": {"refractive_index_at_long_wavelengths": 2.41, "electronic_permittivity": 5.82, "refractive_index_at_589_nm": 2.6, "refractive_index_at_589_nm_by_polarisation": {"perpendicular to the bc plane": 2.55, "along c": 2.6, "along b": 2.64}, "birefringence_at_long_wavelengths": 0.027, "birefringence_at_589_nm": 0.092, "abbe_number": null, "onset_of_direct_absorption_at_1_per_μm_eV": 2.5, "onset_above_band_gap_eV": 0.47, "onset_of_direct_absorption_at_10_per_μm_eV": 3.45, "direct_absorption_at_589_nm_per_μm": 0.017, "efficiency_of_an_ideal_solar_cell_0.5_μm_thick_by_direct_absorption_percent": 12.8}, "ground_state": {"method": "r²SCAN+rVV10", "program": "dft", "energy_above_hull_meV_per_atom": 37, "magnetic_order": "none"}, "notes_on_the_results": {"notes": ["Every transition is moved up by 0.61 eV, which makes the least direct gap 2.05 eV, as in HSE06. The band gap in HSE06 is 2.03 eV, and without phonons nothing is absorbed between the two.", "The transition across r²SCAN+rVV10's least direct gap, at the zone-boundary point k = (1, 0, 0), is forbidden or nearly so: its Kane energy 2|p|²/m is under 0.01 eV. The first transition at that point whose mean Kane energy is 1 eV or more lies 1.02 eV higher.", "Direct absorption that is under 1 per μm, but can still matter in a thick piece, begins at the least direct gap of 2.05 eV.", "Some polarisation reaches 1 per μm at 2.19 eV, and at 2.95 eV all of them do, a spread of 0.76 eV. The first polarisation lies along b and the last nearly perpendicular to the bc plane, 90° apart. In between, the strongest absorption falls back to 1.9 per μm, at 2.40 eV.", "Up to 9 eV, the mean ε₂, smoothed by 0.1 eV, has peaks of 6.2 at 4.6 eV and 7.8 at 7.4 eV.", "Light of 589 nm lies above the direct gap, so the index there is the real part of a complex one, which we haven't tested and which can change fast with the wavelength. The mean index rises by 0.1742 from 656 to 486 nm, for an Abbe number of 9.2, which doesn't count, since the crystal absorbs at or near those wavelengths.", "Sunlight (AM1.5G) offers 13.9 mA/cm² above the band gap of 2.03 eV, of which a film 500 nm thick on a mirror, with no reflection at its front, absorbs 8.1. With only the radiative loss of a perfect absorber with that gap, a film's efficiency would be 12.8%.", "The remaining notes are on the crystal's structure and ground state.", "The crystal lies 37 meV per atom above another structure of this formula, one from OQMD in space group Pnma."]}, "run_times": {"this_property": ["HSE06 single point with band energies (12 atoms, 80 k-points, bands at 4 k-points): 33 s on 32 vCPUs (AMD EPYC).", "r²SCAN+rVV10 single point with independent-particle optics (12 atoms, 60 k-points, 30-point k-mesh for the optics, 150 bands, k·p interpolation between the k-points): 63 s on 4 vCPUs (AMD EPYC).", "r²SCAN+rVV10 single point with independent-particle optics (12 atoms, 60 k-points, 1 k-point for the optics, 53 empty bands): 35 s on 4 vCPUs (AMD EPYC).", "Together these used 24 vCPU-minutes."]}}